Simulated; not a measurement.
{"formula": "La3MgN", "space_group": "Pmmm", "property": "orbital make-up of the electronic states", "method": {"name": "r²SCAN+rVV10, with Löwdin's projections of the states", "program": "our DFT code", "known_error": "In our tests on 61 crystals, our DFT code and VASP agreed within 0.05 eV on a centre and 1 point on a share nine times in ten, but another choice of orbitals often changes a share by 10 to 60% of itself, and typically moves a centre by 0.1 eV, or by 0.3 for an early metal's d and 0.7 for a metal's p."}, "notes": ["Our DFT code projects the states on free atoms' orbitals, made orthogonal by Löwdin's method, and our own script averages over energy, so counts and shares are approximate.", "A shell's centre is the mean energy of the middle 80% of its filled states, over all its element's atoms, and its marks are the means around their 10% and 90% points. Its count includes its share of the bonds, so a formally empty shell has one too.", "What a shell has below the lowest energy that is counted, as in the 2s bands of N, O and F, is left out, so its count can be short.", "Energies are from the Fermi level, and states are counted down to −12 eV. A shell may have gaps between its marks, so its centre is a mean and needn't be a level. Weight in a distant band can pull a mark far out, and the centre too.", "Densities of states are of both spins, and are converged to about 5%, except beside narrow peaks and in dips. Those at the Fermi level are averaged over about 0.1 eV, so beside a steep edge they take in its tail.", "The rest of the states lies in shells that aren't named, such as most elements' outer s, or in no orbital, as between the atoms. Most metals' empty p shells aren't projected on, so their neighbours' counts and shares take in part of that weight.", "The d shell of La is wide enough to take in part of the neighbours' states, so its weight in the filled states and at the Fermi level can be too high.", "The f shell of La is empty in the free atom, so its count is mixed in from other states, and its weight in the filled states and at the Fermi level depends much on the projection."], "values": {"filled_shells": {"La 5d": {"electrons_per_atom": 2.1, "centre_eV": -1.35, "lower_mark_eV": -3.5, "upper_mark_eV": -0.2}, "La 4f": {"electrons_per_atom": 0.1, "centre_eV": -1.64, "lower_mark_eV": -3.4, "upper_mark_eV": -0.1}, "N 2p": {"electrons_per_atom": 3.9, "centre_eV": -3.13, "lower_mark_eV": -3.8, "upper_mark_eV": -2.1}}, "states_at_the_fermi_level_per_eV_per_atom": 0.98, "mean_states_per_eV_per_atom_in_ranges_from_the_fermi_level": {"−1.5 to 0 eV": 0.78, "−0.3 to 0 eV": 1.12, "0 to 0.3 eV": 0.86, "0 to 1.5 eV": 0.9}, "shares_at_the_fermi_level_percent": {"La 5d": 72, "La 4f": 6, "N 2p": 3, "the rest": 19}, "states_at_the_fermi_level_per_eV_per_atom_of_its_element": {"La 5d": 1.18, "La 4f": 0.1, "N 2p": 0.15}}, "structure": {"cell": {"a": 3.676, "b": 5.158, "c": 7.313}, "sites": [["La", "1a", 0, 0, 0], ["La", "2t", 0.5, 0.5, 0.2411], ["Mg", "1c", 0, 0, 0.5], ["N", "1e", 0, 0.5, 0]], "relaxed_in": "r²SCAN+rVV10", "starting_structure": "a calculated one from the Alexandria database"}, "ground_state": {"method": "r²SCAN+rVV10", "program": "our DFT code", "energy_above_hull_meV_per_atom": 64, "magnetic_order": "none"}, "notes_on_the_results": {"notes": ["Within 1.5 eV of the Fermi level the density of states, per eV and atom and averaged over about 0.1 eV, is highest (1.55) at the upper end of that range. Within 1.5 eV of the Fermi level it is lowest (0.14) at the lower end of that range.", "The remaining notes are on the crystal's structure and ground state.", "The crystal lies 64 meV per atom above another structure of this formula, one from Alexandria in space group Pm-3m."]}, "run_times": {"this_property": ["Our DFT code, r²SCAN+rVV10 single point with density of states (5 atoms, 350 k-points, 2,106-point k-mesh for the density of states): 17 s on 16 vCPUs (Intel Xeon)."]}}